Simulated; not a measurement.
{"material": "amorphous SiO₂/largely crystalline HfO₂ with an oxide layer of 75% W and 25% Yb", "family": "dipole layers between amorphous silica and largely crystalline hafnia", "design": {"dopant": "W", "codopant": "Yb", "share": 25}, "added_cations_1e14_per_cm2": {"W": 5.44, "Yb": 1.81}, "method": "Learned potentials made this structure. NEP89 quenched the two films, and PET-MAD relaxed them, and then, with every mass set to 25 u, melted the middle of the stack at 5000 K, held it at 3200 K for 4.5 ps, cooled it to 1400 K in 9 ps and then to 100 K, and relaxed it. r²SCAN in VASP at 420 eV (PAW, Γ point, dipole correction) then relaxed it for up to 12 steps, towards 0.12 eV/Å. Atoms tagged 0 stayed where the potentials put them, and those tagged 2 moved as one body. A threshold shift is the vacuum step of a blank, which is the same stack with a layer of HfO₂, less this stack's. The learned potential is poor for open 4f shells, so it melted Lu in place of Yb, and only the DFT relaxation tells the two apart. There Yb is trivalent, with its 4f electrons held in the core, so their levels are left out of the gap. Our DFT code has no PAW file of Eu, Gd or Yb with 4f in the core, so VASP calculated these cells. The undoped ones are our DFT code's.", "check_against_measurements": "This method missed its check: for six elements, differences between mean shifts were 0.32 V off, where 0.25 was allowed and predicting no change gives 0.44. That supports a large change's direction, and not its size. The other quantities are unchecked. No measured shift was compared for W. No measured shift was compared for Yb.", "limits": "There is no silicon channel, gate metal or fixed charge, and the layer was put at the interface by hand. The potentials have no explicit long-range electrostatics. PET-MAD's energies favour large dipoles more than r²SCAN's do, so it probably exaggerates differences between layers. The slab's free faces can set its gap. The melt's height is fixed by an assumed volume for each oxide, which the added thickness mostly repeats.", "note": "This is one small glass. Its step scatters from glass to glass by 0.6 to 1.2 V, depending on the layer, so only the mean of many is a prediction. A state's shares are of its weight inside VASP's PAW spheres, and another division would give other shares.", "zero_of_the_shifts": "The blank only adds HfO₂ to HfO₂, which should shift nothing, yet its vacuum step lies 0.26 ± 0.05 V from that of the stack with no layer, for an unknown cause. So the zero of these shifts is unsure by about that much, and those from the blank were mostly more negative than the measured ones. This layer's mean shift is negative from the blank and positive from the stack with no layer, so the calculation doesn't show which way it moves a threshold.", "threshold_shift_of_all_cells_V": {"mean": -0.183, "standard_error": 0.09, "cells": 126, "mean_from_the_stack_with_no_layer": 0.083}, "r2SCAN": {"vacuum_step_hafnia_less_silica_eV": -0.977, "slab_gap_eV": 2.824, "highest_filled_state_shares": {"O": 0.94, "Si": 0.0, "Hf": 0.06, "W": 0.0, "Yb": 0.0}, "lowest_empty_state_shares": {"O": 0.21, "Si": 0.0, "Hf": 0.03, "W": 0.73, "Yb": 0.03}, "threshold_shift_V": -0.864, "largest_force_left_eV_per_angstrom": 0.102, "dopants": {"W": {"effective_coordination_number": 4.58, "oxygen_bond_angstrom": 1.846, "share_of_its_oxygens_on_Si": 0.19, "share_of_its_oxygens_on_Hf": 0.5}, "Yb": {"effective_coordination_number": 4.75, "oxygen_bond_angstrom": 2.117, "share_of_its_oxygens_on_Si": 0.2, "share_of_its_oxygens_on_Hf": 0.6}}, "Si_O_Si_bridges": 44, "oxygens_on_one_Si": 8, "O_O_bonds": 0}, "structure_from_the_learned_potentials": {"cell_angstrom": [10.5, 10.5, 31.0], "elements": "O Si O Si O O Si Si O Si O Si O O O O Si O O O O Si Si O O O Si O O O O O Si O O O O Si O O O O Si O O Si Si Si O O O Si O O Si O O O O O O Si Si O O O O O Si Si Si Si O Hf O O Hf O O O Hf Hf O O O Hf O Hf O Hf O O Hf O O O O Hf O O O O O Hf Hf O O Hf Hf O O Hf Hf O Hf O O Hf O O O O O O O O Hf O Hf O Hf O O O O O O Hf O O O Hf Hf Hf O O O O W Yb O O W O W O W O O O O O O Yb O W O O O O W O O", "tags": "00111000011111000101011110011001010101110110101111110011011000000000001111222222211212111121222212111111212122222222212111122221112212121111211111111111111111111111111111111", "positions_angstrom": [[10.264, 2.8, 5.716], [2.263, 7.018, 7.26], [3.575, 8.874, 15.377], [6.935, 2.429, 13.959], [4.281, 8.853, 10.168], [3.798, 2.827, 8.505], [10.419, 5.594, 7.756], [8.931, 3.667, 6.225], [3.517, 6.931, 6.257], [3.631, 6.073, 12.503], [5.862, 0.344, 11.049], [3.652, 2.917, 10.175], [7.466, 4.282, 11.612], [4.204, 10.211, 13.068], [2.628, 7.058, 8.841], [5.298, 7.05, 8.081], [6.586, 6.3, 8.673], [7.641, 9.542, 18.27], [7.691, 7.498, 8.738], [8.901, 6.802, 10.919], [1.378, 5.684, 7.077], [0.351, 9.89, 13.001], [3.314, 9.006, 13.801], [9.063, 2.63, 10.272], [0.506, 0.051, 11.486], [4.754, 1.205, 6.564], [3.985, 2.627, 6.901], [6.866, 8.623, 10.787], [10.166, 0.376, 14.027], [5.816, 10.239, 8.534], [1.142, 0.468, 6.346], [3.636, 7.5, 13.25], [9.658, 3.0, 8.786], [1.771, 9.364, 13.53], [2.437, 2.69, 6.352], [1.507, 2.709, 13.272], [10.167, 6.987, 8.532], [5.955, 4.779, 11.281], [2.256, 3.604, 10.716], [5.683, 1.966, 13.01], [7.506, 3.908, 5.438], [1.714, 8.436, 10.755], [5.725, 9.591, 10.064], [3.308, 9.922, 7.656], [10.322, 4.14, 11.967], [5.055, 7.336, 6.494], [0.626, 9.532, 10.241], [9.082, 7.571, 9.508], [6.236, 5.914, 10.174], [8.414, 2.617, 13.135], [9.56, 9.035, 10.014], [1.485, 3.874, 12.177], [1.452, 8.335, 6.752], [1.031, 9.946, 8.753], [3.084, 7.763, 10.186], [3.683, 1.572, 11.126], [5.306, 8.948, 6.27], [2.313, 5.162, 12.82], [5.091, 5.311, 12.571], [5.923, 6.235, 5.628], [10.247, 4.506, 8.938], [1.723, 9.815, 7.331], [6.281, 4.722, 6.2], [6.855, 5.044, 7.689], [4.933, 3.802, 6.272], [8.547, 2.899, 7.607], [9.44, 5.187, 6.534], [0.447, 2.175, 8.201], [0.943, 2.064, 6.631], [4.836, 10.209, 7.229], [4.801, 0.911, 12.121], [8.855, 3.435, 11.721], [4.166, 5.446, 21.855], [6.57, 0.864, 17.669], [0.678, 6.434, 25.498], [0.672, 8.876, 25.56], [9.427, 2.488, 25.137], [2.423, 6.483, 23.54], [4.173, 6.433, 25.497], [2.424, 1.236, 23.556], [2.423, 7.729, 25.129], [0.88, 3.962, 20.208], [8.019, 4.359, 18.026], [9.424, 9.208, 23.747], [2.295, 5.5, 19.885], [5.926, 2.488, 25.137], [6.075, 8.367, 14.608], [6.07, 1.399, 21.375], [5.97, 8.654, 20.5], [4.198, 9.456, 19.836], [5.921, 6.487, 23.539], [9.63, 6.559, 16.812], [0.676, 5.07, 24.022], [2.424, 3.954, 23.74], [7.675, 8.876, 25.562], [0.675, 3.632, 25.556], [7.686, 0.178, 21.921], [9.424, 7.732, 25.13], [2.525, 0.038, 19.812], [7.561, 5.163, 21.895], [7.833, 7.599, 21.758], [0.49, 4.339, 18.052], [2.781, 2.972, 20.379], [5.835, 6.903, 21.462], [4.174, 10.322, 24.038], [7.952, 2.405, 20.783], [9.427, 6.484, 23.543], [4.122, 4.469, 19.944], [7.676, 10.324, 24.04], [5.926, 3.958, 23.742], [7.676, 1.19, 25.515], [2.425, 2.486, 25.138], [0.674, 10.322, 24.038], [9.428, 3.954, 23.738], [7.678, 5.07, 24.019], [0.678, 1.189, 25.514], [4.172, 8.874, 25.558], [9.47, 6.472, 21.412], [4.176, 1.188, 25.513], [4.313, 8.489, 18.15], [7.053, 7.387, 17.081], [5.928, 5.684, 19.856], [8.537, 9.034, 15.677], [5.926, 9.212, 23.75], [7.678, 3.633, 25.552], [5.925, 1.24, 23.556], [5.924, 7.73, 25.129], [3.763, 7.944, 21.139], [9.635, 1.333, 21.406], [4.309, 4.341, 17.973], [4.174, 5.07, 24.021], [2.423, 9.208, 23.747], [9.451, 4.849, 20.15], [9.425, 1.235, 23.557], [0.695, 0.08, 21.972], [7.673, 6.435, 25.493], [0.631, 2.634, 21.738], [2.3, 1.21, 21.371], [0.714, 5.239, 21.932], [8.878, 7.443, 19.253], [4.174, 3.631, 25.554], [7.438, 4.247, 20.137], [4.998, 7.947, 16.393], [2.207, 6.757, 21.473], [5.032, 3.672, 10.562], [4.254, 0.419, 21.794], [9.865, 8.568, 12.779], [0.502, 7.696, 21.174], [9.537, 4.78, 17.167], [0.219, 2.175, 14.752], [3.651, 3.484, 15.423], [0.156, 2.081, 19.39], [8.187, 8.128, 12.085], [3.537, 6.447, 10.95], [7.183, 9.736, 14.8], [10.126, 9.474, 17.618], [5.011, 4.081, 16.239], [5.944, 10.023, 16.362], [6.428, 3.672, 14.877], [5.596, 3.193, 20.63], [5.812, 2.538, 17.128], [4.973, 5.921, 15.993], [5.737, 0.579, 19.499], [7.968, 9.178, 20.412], [0.682, 1.396, 16.793], [10.149, 0.77, 18.113], [7.56, 6.992, 13.152], [8.562, 1.41, 17.585], [9.548, 0.015, 19.872], [9.622, 3.869, 15.66], [8.591, 8.117, 17.591], [7.277, 1.162, 14.965], [7.606, 9.8, 13.029]]}, "structure_after_r2SCAN": {"cell_angstrom": [10.5, 10.5, 31.0], "elements": "O Si O Si O O Si Si O Si O Si O O O O Si O O O O Si Si O O O Si O O O O O Si O O O O Si O O O O Si O O Si Si Si O O O Si O O Si O O O O O O Si Si O O O O O Si Si Si Si O Hf O O Hf O O O Hf Hf O O O Hf O Hf O Hf O O Hf O O O O Hf O O O O O Hf Hf O O Hf Hf O O Hf Hf O Hf O O Hf O O O O O O O O Hf O Hf O Hf O O O O O O Hf O O O Hf Hf Hf O O O O W Yb O O W O W O W O O O O O O Yb O W O O O O W O O", "tags": "00111000011111000101011110011001010101110110101111110011011000000000001111222222211212111121222212111111212122222222212111122221112212121111211111111111111111111111111111111", "positions_angstrom": [[10.264, 2.8, 5.716], [2.263, 7.018, 7.26], [3.655, 8.967, 15.403], [6.985, 2.561, 13.939], [4.27, 8.896, 10.163], [3.798, 2.827, 8.505], [10.419, 5.594, 7.756], [8.931, 3.667, 6.225], [3.517, 6.931, 6.257], [3.656, 6.137, 12.516], [5.859, 0.392, 11.038], [3.667, 2.957, 10.17], [7.476, 4.315, 11.6], [4.253, 10.271, 13.086], [2.628, 7.058, 8.841], [5.298, 7.05, 8.081], [6.586, 6.3, 8.673], [7.804, 9.839, 18.236], [7.691, 7.498, 8.738], [8.914, 6.838, 10.929], [1.378, 5.684, 7.077], [0.403, 9.952, 13.002], [3.365, 9.067, 13.829], [9.076, 2.649, 10.278], [0.55, 0.09, 11.472], [4.754, 1.205, 6.564], [3.985, 2.627, 6.901], [6.866, 8.665, 10.788], [10.241, 0.477, 14.004], [5.816, 10.239, 8.534], [1.142, 0.468, 6.346], [3.675, 7.559, 13.272], [9.658, 3.0, 8.786], [1.82, 9.415, 13.532], [2.437, 2.69, 6.352], [1.556, 2.777, 13.227], [10.167, 6.987, 8.532], [5.961, 4.813, 11.287], [2.277, 3.669, 10.686], [5.738, 2.019, 13.016], [7.506, 3.908, 5.438], [1.708, 8.437, 10.751], [5.721, 9.623, 10.072], [3.308, 9.922, 7.656], [10.351, 4.2, 11.938], [5.055, 7.336, 6.494], [0.634, 9.547, 10.245], [9.086, 7.587, 9.506], [6.247, 5.941, 10.178], [8.467, 2.698, 13.122], [9.564, 9.058, 10.014], [1.515, 3.95, 12.143], [1.452, 8.335, 6.752], [1.031, 9.946, 8.753], [3.087, 7.789, 10.178], [3.698, 1.634, 11.154], [5.306, 8.948, 6.27], [2.325, 5.236, 12.799], [5.104, 5.351, 12.574], [5.923, 6.235, 5.628], [10.247, 4.506, 8.938], [1.723, 9.815, 7.331], [6.281, 4.722, 6.2], [6.855, 5.044, 7.689], [4.933, 3.802, 6.272], [8.547, 2.899, 7.607], [9.44, 5.187, 6.534], [0.447, 2.175, 8.201], [0.943, 2.064, 6.631], [4.836, 10.209, 7.229], [4.831, 0.972, 12.134], [8.883, 3.495, 11.703], [4.391, 5.831, 21.814], [6.745, 1.107, 17.61], [0.908, 6.856, 25.441], [0.902, 9.298, 25.502], [9.657, 2.91, 25.08], [2.653, 6.905, 23.482], [4.403, 6.855, 25.439], [2.654, 1.658, 23.498], [2.653, 8.151, 25.071], [1.095, 4.338, 20.149], [8.235, 4.648, 18.013], [9.654, 9.63, 23.689], [2.533, 5.85, 19.843], [6.156, 2.91, 25.08], [6.167, 8.493, 14.654], [6.299, 1.765, 21.328], [6.162, 9.009, 20.495], [4.403, 9.814, 19.834], [6.151, 6.909, 23.481], [9.77, 6.854, 16.725], [0.907, 5.492, 23.964], [2.654, 4.376, 23.683], [7.905, 9.298, 25.504], [0.905, 4.054, 25.499], [7.915, 0.553, 21.876], [9.654, 8.154, 25.072], [2.76, 0.433, 19.783], [7.795, 5.528, 21.855], [8.055, 7.949, 21.693], [0.702, 4.702, 18.011], [2.988, 3.34, 20.334], [6.059, 7.256, 21.416], [4.404, 10.744, 23.98], [8.163, 2.756, 20.726], [9.657, 6.906, 23.485], [4.343, 4.808, 19.925], [7.906, 10.746, 23.982], [6.156, 4.38, 23.685], [7.906, 1.612, 25.457], [2.655, 2.908, 25.08], [0.904, 10.744, 23.981], [9.658, 4.376, 23.681], [7.908, 5.492, 23.962], [0.908, 1.611, 25.457], [4.403, 9.296, 25.5], [9.698, 6.843, 21.36], [4.406, 1.61, 25.456], [4.469, 8.771, 18.198], [7.18, 7.652, 17.14], [6.151, 6.027, 19.824], [8.657, 9.234, 15.634], [6.156, 9.634, 23.693], [7.908, 4.055, 25.495], [6.155, 1.662, 23.498], [6.154, 8.152, 25.071], [3.947, 8.337, 21.132], [9.856, 1.709, 21.353], [4.529, 4.588, 17.981], [4.404, 5.492, 23.964], [2.654, 9.63, 23.689], [9.669, 5.204, 20.128], [9.656, 1.657, 23.499], [0.92, 0.486, 21.922], [7.903, 6.857, 25.435], [0.84, 3.013, 21.655], [2.526, 1.601, 21.331], [0.946, 5.616, 21.881], [9.097, 7.759, 19.239], [4.404, 4.053, 25.496], [7.66, 4.6, 20.115], [5.12, 8.165, 16.457], [2.425, 7.118, 21.418], [5.049, 3.707, 10.552], [4.478, 0.802, 21.761], [9.899, 8.64, 12.783], [0.728, 8.055, 21.126], [9.732, 5.067, 17.101], [0.243, 2.312, 14.709], [3.732, 3.741, 15.452], [0.31, 2.453, 19.318], [8.208, 8.198, 12.087], [3.573, 6.501, 10.96], [7.249, 9.899, 14.784], [10.269, 9.756, 17.578], [5.149, 4.31, 16.216], [6.044, 10.222, 16.359], [6.504, 3.847, 14.793], [5.817, 3.554, 20.624], [5.973, 2.764, 17.073], [5.133, 6.154, 15.989], [5.971, 0.91, 19.47], [8.152, 9.538, 20.371], [0.854, 1.65, 16.724], [10.333, 1.07, 18.09], [7.564, 7.074, 13.176], [8.73, 1.681, 17.528], [9.762, 0.351, 19.845], [9.798, 4.111, 15.608], [8.76, 8.388, 17.56], [7.37, 1.334, 14.976], [7.639, 9.891, 12.992]]}, "run_times": ["melt and quench of 2 cells with the learned potential PET-MAD, 64 runs (173 atoms): 2,274 to 6,916 s each on 4 vCPUs (AMD EPYC, Intel Xeon).", "r²SCAN relaxation in VASP, 128 runs (173 atoms): 1,358 to 14,206 s each on 16 vCPUs (AMD EPYC, Intel Xeon).", "HSE06 single point in VASP, 4 runs (173 atoms): 2,264 to 3,886 s each on 16 vCPUs (AMD EPYC, Intel Xeon)."]}